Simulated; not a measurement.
{"formula": "Cu2ZrTe3", "space_group": "C2/m", "property": "point defect", "of": {"defect": "interstitial Zr"}, "method": {"name": "r²SCAN+rVV10 supercell at one k-point, searched from several starting structures in PBEsol, corrected for its size, and set against HSE06's band edges", "program": "VASP 6.6.1, with our DFT code for the band edges and the permittivity, and pydefect 0.10.1 for the correction", "known_error": "This sort of defect wasn't checked systematically, but donors' levels deeper than 0.1 eV were 0.4 eV from measured ones on average, and anion vacancies' 0.6 eV; formation energies were 0.5 eV off for Schottky and Frenkel pairs, nearly all in halides, and a like calculation of neutral oxygen vacancies was 0.8 eV off; those tests had no host whose gap r²SCAN closes."}, "notes": ["The remaining notes are on the crystal's structure and ground state.", "r²SCAN+rVV10 puts Cu's and Ag's filled d levels too high, so such a compound's gap is typically 0.6 to 1.1 eV too narrow, and can close."], "caution": "Some of these results are doubtful; see the notes after them.", "structure": {"cell": {"a": 20.375, "b": 4.062, "c": 7.289, "beta": 98.83}, "sites": [["Cu", "4i", 0.0487, 0, 0.1482], ["Cu", "4i", 0.2857, 0, 0.576], ["Zr", "4i", 0.3539, 0, 0.9493], ["Te", "4i", 0.079, 0, 0.8171], ["Te", "4i", 0.2499, 0, 0.2204], ["Te", "4i", 0.4154, 0, 0.6372]], "relaxed_in": "r²SCAN+rVV10", "starting_structure": "a calculated one from the Materials Project"}, "values": {"host_band_gap_eV": 0.3, "stable_charges": [3, 1], "further_charges_may_be_stable": true, "transition_levels": [{"charges": "+3/+1", "above_valence_band_eV": null, "below_conduction_band_eV": null}], "formation_energy_with_fermi_level_at_valence_band_top_eV": {"+4": 2.48, "+3": 2.09, "+2": 2.31, "+1": null}, "formation_energy_with_fermi_level_in_mid_gap_eV": null, "growth_for_these_energies": {"favours_the_defect": "most", "chemical_potentials_from_elements_at_0_K_eV": {"Zr": -2.37}, "in_equilibrium_with": ["elemental Cu", "solid ZrTe₂ from the Materials Project"]}, "opposite_growth": {"chemical_potentials_from_elements_at_0_K_eV": {"Zr": -3.25}, "in_equilibrium_with": ["solid Cu₅Te₄ from our own calculations", "solid ZrTe₅ from the Materials Project"], "adds_to_formation_energy_eV": 0.88}, "unpaired_electrons": {"+3": 1}}, "ground_state": {"method": "r²SCAN+rVV10", "program": "our DFT code", "energy_above_hull_meV_per_atom": 0, "magnetic_order": "none"}, "notes_on_the_results": {"notes": ["Charges from +4 to +2 were calculated, in a supercell of 48 atoms whose images lie 10.9 Å apart. There, at one mean-value k-point, away from Γ, VASP relaxed a range of defect structures with PBEsol, and then, with r²SCAN+rVV10, the best at each charge that the defect held. A relaxation stops, often at its first step in the second functional, once it is predicted to gain under 4 meV more in the first or 8 meV in the second, and that gain is counted. One that runs out of steps may have up to 50 meV left. The size correction (after Kumagai and Oba) uses a static permittivity of 11 to 21 by axis, from our DFT code's perturbation theory with r²SCAN. That functional gives this crystal next to no gap, so the permittivity is a rough one, from a coarse k-mesh that avoids the points of high symmetry, and with the response to a field in HSE06.", "Aligned by the mean electrostatic potential, HSE06's valence-band top lies 0.29 eV below r²SCAN+rVV10's, and its conduction-band bottom 0.02 eV above r²SCAN+rVV10's, whose bands overlap by 0.01 eV with the supercell's settings. Since its bands meet or nearly do, r²SCAN+rVV10's edges needn't be the same states as HSE06's, so whatever rests on them is rough. Spin–orbit coupling is left out, and may narrow that gap by up to a few tenths of an eV. Unless it is said below, a deep level stays put while those edges move, so its depth changes by that edge's shift.", "The level (+3/+1) isn't settled: at a charge of +1, not every starting structure settled in the search for a distortion that traps its electron. It isn't known whether the defect can turn negative.", "At a charge of +3, with one unpaired electron and 56% of the atoms' spin on one Zr, it has 6 Te at 2.82 to 2.96 Å and 2 Cu at 2.93 Å. At a charge of +2, it has 6 Te at 2.81 to 2.94 Å and 2 Cu at 2.91 Å.", "Where Zr has a partly filled d or f shell, its levels are less sure, since r²SCAN misplaces such a shell. Its structures include those of a second search, for the crystal's doping limits, which chooses its own starting structures and charges. That search found the best at a charge of +4. Such a structure was kept in place of the first search's only if r²SCAN+rVV10 put it over 0.05 eV lower, both with and without the size correction and the band edges' moves.", "These further numbers aren't settled. With a calculated band mass of 0.94 free-electron masses, a hydrogen-like model would bind the electron at a charge of +1 by roughly 0.24 eV.", "Whether a charge more negative than +1 is stable isn't known, since that turns on an energy that this method can't give.", "These numbers aren't settled, and are only for information. With the Fermi level at the valence-band top, the formation energy came out at 2.37 eV or less at a charge of +1 and 2.60 eV or less at 0. A bound isn't a run's energy, but that of the next charge with a weakly bound carrier added. In mid-gap the formation energy came out at 2.51 eV or less.", "The size correction reaches 2.7 eV, so the energy at a charge of +4 and +3 is less sure. Each charge's spin was chosen at a k-point that splits degenerate levels, and in PBEsol unless another came close there, so a higher one may be the true one. Only its likeliest places were calculated, so a lower one may have been missed. With so narrow a gap in r²SCAN the bands are far from parabolic, so the band mass is rough, and so is a shallow level's depth. Only the nearest neighbours are listed, so longer bonds may be left out."]}, "run_times": {"this_property": ["Our DFT code, r²SCAN single point (12 atoms, 36 k-points): 10 s on 4 vCPUs (AMD EPYC).", "Our DFT code, r²SCAN single point (12 atoms, 360 k-points): 16 s on 16 vCPUs (AMD EPYC).", "Our DFT code, r²SCAN single point with band energies, 3 runs (12 atoms, 160 k-points): from 10 s (bands at 21 k-points) to 22 s (bands at 233 k-points) on 16 vCPUs (AMD EPYC), summing to 43 s.", "Our DFT code, r²SCAN single point with band energies (12 atoms, 80 k-points, bands at 4 k-points): 20 s on 4 vCPUs (AMD EPYC).", "Our DFT code, HSE06 single point with band energies, 4 runs (12 atoms, 64 k-points): from 6.2 min (bands at 3 k-points) to 8.2 min (bands at 11 k-points) on 16 vCPUs (AMD EPYC), summing to 30 min.", "Our DFT code, HSE06 single point (12 atoms, 64 k-points): 3.6 min on 16 vCPUs (AMD EPYC).", "Our DFT code, r²SCAN DFPT permittivity and Born charges with their ground state, stopped by an error (12 atoms, 36 k-points): 4.5 min on 16 vCPUs (AMD EPYC).", "Our DFT code, HSE06 DFPT permittivity and Born charges with their ground state (12 atoms, 36 k-points): 46 min on 32 vCPUs (AMD EPYC).", "Our DFT code, r²SCAN DFPT Γ-point phonons with their ground state (12 atoms, 36 k-points): 19 min on 16 vCPUs (AMD EPYC).", "pydefect, finite-size charge corrections, 19 runs: 2 to 3 s each on 4 vCPUs (AMD EPYC), summing to 46 s.", "A calculation may also rest on runs that weren't added for it.", "Its runs, timed or not, include those on the perfect crystal, and any on an element, but not those behind its hull of competing phases."]}}